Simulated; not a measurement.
{"formula": "Sc3Ni8Sn", "space_group": "R3m", "property": "orbital make-up of the electronic states", "method": {"name": "r²SCAN, with Löwdin's projections of the states", "program": "our DFT code", "known_error": "In our tests on 61 crystals, our DFT code and VASP agreed within 0.05 eV on a centre and 1 point on a share nine times in ten, but another choice of orbitals often changes a share by 10 to 60% of itself, and typically moves a centre by 0.1 eV, or by 0.3 for an early metal's d and 0.7 for a metal's p."}, "notes": ["Our DFT code projects the states on free atoms' orbitals, made orthogonal by Löwdin's method, and our own script averages over energy, so counts and shares are approximate.", "A shell's centre is the mean energy of the middle 80% of its filled states, over all its element's atoms, and its marks are the means around their 10% and 90% points. Its count includes its share of the bonds, so a formally empty shell has one too.", "Energies are from the Fermi level, and states are counted down to −12 eV, or −17 for Sc 3d, Sn 5s and Sn 5p. A shell may have gaps between its marks, so its centre is a mean and needn't be a level. Weight in a distant band can pull a mark far out, and the centre too.", "Densities of states are of both spins, and are converged to about 5%, except beside narrow peaks and in dips. Those at the Fermi level are averaged over about 0.1 eV, so beside a steep edge they take in its tail.", "The rest of the states lies in shells that aren't named, such as most elements' outer s, or in no orbital, as between the atoms. Most metals' empty p shells aren't projected on, so their neighbours' counts and shares take in part of that weight.", "The d shell of Sc is wide enough to take in part of the neighbours' states, so its weight in the filled states and at the Fermi level can be too high.", "These states are calculated without spin–orbit coupling, which would split Sn 5p."], "structure": {"cell": {"a": 4.84, "c": 23.747}, "sites": [["Sc", "3a", 0, 0, 0], ["Sc", "3a", 0, 0, 0.1262], ["Sc", "3a", 0, 0, 0.5042], ["Ni", "3a", 0, 0, 0.3137], ["Ni", "3a", 0, 0, 0.8133], ["Ni", "9b", 0.1663, 0.8337, 0.3981], ["Ni", "9b", 0.167, 0.833, 0.8963], ["Sn", "3a", 0, 0, 0.6288]], "relaxed_in": "r²SCAN", "starting_structure": "a calculated one from the Alexandria database"}, "values": {"filled_shells": {"Sc 3d": {"electrons_per_atom": 2.0, "centre_eV": -2.4, "lower_mark_eV": -4.7, "upper_mark_eV": -0.5}, "Ni 3d": {"electrons_per_atom": 8.9, "centre_eV": -2.03, "lower_mark_eV": -3.6, "upper_mark_eV": -0.7}, "Sn 5s": {"electrons_per_atom": 1.4, "centre_eV": -8.47, "lower_mark_eV": -9.9, "upper_mark_eV": -3.0}, "Sn 5p": {"electrons_per_atom": 3.1, "centre_eV": -4.17, "lower_mark_eV": -6.4, "upper_mark_eV": -1.1}}, "states_at_the_fermi_level_per_eV_per_atom": 0.82, "mean_states_per_eV_per_atom_in_ranges_from_the_fermi_level": {"−1.5 to 0 eV": 1.59, "−0.3 to 0 eV": 1.01, "0 to 0.3 eV": 0.74, "0 to 1.5 eV": 0.75}, "shares_at_the_fermi_level_percent": {"Ni 3d": 59, "Sc 3d": 17, "Sn 5p": 6, "Sn 5s": 1, "the rest": 17}, "states_at_the_fermi_level_per_eV_per_atom_of_its_element": {"Sc 3d": 0.56, "Ni 3d": 0.73, "Sn 5s": 0.061, "Sn 5p": 0.64}}, "ground_state": {"method": "r²SCAN", "program": "our DFT code", "energy_above_hull_meV_per_atom": 11, "magnetic_order": "none"}, "notes_on_the_results": {"notes": ["Within 1.5 eV of the Fermi level the density of states, per eV and atom and averaged over about 0.1 eV, is highest (3.04) at −1.15 eV. It stays above half of that from −1.38 to −0.68 eV. Within 1.5 eV of the Fermi level it is lowest (0.41) at +0.70 eV."]}, "run_times": {"this_property": ["Our DFT code, r²SCAN single point with density of states (12 atoms, 9×9×9 k-mesh, 16×16×16 k-mesh for the density of states): 85 s on 16 vCPUs (AMD EPYC)."]}}